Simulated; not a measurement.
{"title": "On bare rutile GeO₂(110), NbF₅ converts the oxide: one Ge atom leaves with F ligands, and the rest of the reagent stays", "sort": "conversion", "process": "A model of a step in thermal atomic layer etching. Materials and reagents are varied systematically, so this pair needn't be a known or workable etch.", "surface": "bare rutile GeO₂(110). The reacting atom is one of the top Ge atoms, chosen for its low coordination. It starts with 5 O as neighbours.", "notation": "Each energy is that of its equation's right side less the left, so it's negative where energy is released. What isn't in square brackets is a gas.", "series": [{"series": "On oxides, NbF₅ converts the oxide: a metal atom leaves with F ligands, and the rest of the reagent stays", "what_changes": "the surface", "here": "bare rutile GeO₂(110)"}, {"series": "On the (110) face of a rutile dioxide, NbF₅ converts the oxide: a metal atom leaves with F ligands, and the rest of the reagent stays", "what_changes": "the compound", "here": "GeO₂"}, {"series": "On bare rutile GeO₂(110), a reagent converts the oxide: one Ge atom leaves with F ligands, and the rest of the reagent stays", "what_changes": "the reagent", "here": "NbF₅"}], "method": {"slab": "The slab was cut from the bulk crystal, with 4 trilayers, of which the lowest 2 are held. Its back is bare and relaxed. For this record DFT relaxed all but the 96 held atoms of the slab's 192 (Ge₆₄O₁₂₈), in a periodic cell of 13.05 by 12.44 Å at 118° (1.43 nm²) that is 32.5 Å high.", "dft": "Plane-wave PAW DFT in our DFT code, with a cutoff of 570 eV (around which the plane waves fade out), the Γ point alone, Gaussian smearing of 0.02 eV and a dipole correction. Each gas is one molecule in a box, at the same cutoff. Structures were converged on r²SCAN+rVV10's own forces, to 0.03 eV/Å unless a doubt says otherwise, by our optimiser, in which a learned potential only chooses the next point. Each energy is then a single point with a search for lower electronic states, magnetic ones included. The values in HSE06-D3(BJ), rev-vdW-DF2, RPBE and ωB97M-V are such single points on r²SCAN+rVV10's structures, and not those methods' own minima or saddles. RPBE has no dispersion term, so can put a state that dispersion binds, as it does a large adsorbed molecule, far too high.", "search": "Each changed surface was searched with the potential PET-MAD-S 1.6, learned from r²SCAN without spin, with D3(BJ) added, in 432 relaxations from random starts, short hot dynamics, ligands placed anew and hops of anions. Only forms in which every ligand is whole and bonded to some metal atom or the new centre, and no other metal atom has moved by over 1.6 Å, were counted. Those counts include a deeper search, from new starts and with more moves of anions, for the surface with 1 Nb in place of its Ge atom, and 1 F adsorbed. Molecules' shapes and spins were searched with the learned potential OrbMol-v2. DFT relaxed the lowest one or few of each, and its own lowest is given. A lower form may exist."}, "known_errors": ["This sort of step hasn't been checked against measurements on surfaces.", "A search with twice the effort and another seed led DFT to a form of one of the changed surfaces over 0.1 eV lower in 11 of 46 repeated cases (by up to 1.33 eV). Those repeats were made without any deeper search. On halides, slabs with 1.5 to 2.1 times the atoms changed 12 cases' energies by 0.076 eV on average (2.1% of their mean size), and by at most 0.22. VASP, on the same structures and where it found the same total moments, changed 26 cases' energies by 0.035 eV on average (1.3% of their mean size), and by at most 0.18. A finer k-mesh changed 24 cases' energies by 0.007 eV on average (0.2% of their mean size), and by at most 0.08.", "With two or more ligands on the atom, one search alone can miss a far lower form. ", "Molecules and crystals passed our check of the changes between like cases, against measured or tabulated enthalpies, which include the vibrations that these energies lack. r²SCAN+rVV10's mean errors, with their shares of the enthalpies' mean size, were 0.17 eV (5%) for 19 sublimations of halides, 0.10 eV (9%) for 13 gaseous dimers and adducts, 0.31 eV (33%) for 9 gas reactions that each exchange two to four F for Cl (half of it from InF₃ alone) and 0.33 eV (35%) for 4 reactions that form gaseous acetylacetonates. In the first two groups its values mostly lie above the enthalpies. On r²SCAN+rVV10's structures the four shares were 4, 8, 50 and 52% in HSE06-D3(BJ); 11, 10, 39 and 46% in rev-vdW-DF2; 43, 42, 41 and 53% in RPBE; 4, 5, 35 and 24% in ωB97M-V.", "Energies are electronic ones, extrapolated to no smearing, with no zero-point, thermal or entropy terms and no spin–orbit coupling. They hold for this slab and coverage, and the slab's size wasn't varied for this case.", "These are differences between minima. No barrier was calculated, nor any decomposition of the ligands, and each gas is the one written molecule, though some would condense or form larger ones.", "A conversion counts from the free reagent and the bare surface, so it includes the binding of all that stays. The merely adsorbed reagent may lie far lower, so a negative value doesn't show that the oxide is etched."], "doubts": ["Binding on this face changes with the number of layers. On the bare slab, split water is bound about 0.1 eV (7%) more weakly than with five or six."], "values": [{"quantity": "energy of the conversion", "definition": "[the starting surface] + NbF₅ → [the surface with 1 Nb in place of its Ge atom, and 1 F adsorbed] + GeF₄", "eV": {"r²SCAN+rVV10": -0.27, "HSE06-D3(BJ)": -0.47, "rev-vdW-DF2": -0.03, "RPBE": 0.08, "ωB97M-V": -0.42}, "agreement": "The 4 methods with dispersion agree on the sign, and span 0.44 eV, or 163% of r²SCAN+rVV10's value. RPBE, without dispersion, has the opposite sign to r²SCAN+rVV10."}], "notes": ["In the converted surface, 1 of the surface's own O has changed site. That state's energy includes this, on which the methods can differ much."], "states": {"about": "All of these are r²SCAN+rVV10's, unless a key names another method. An atom's number is its place in the cell, and a bonded neighbour is any atom within about 1.3 times the sum of the covalent radii. A slab's gap and edges are those of the whole thin slab at its k-points, surface states and underside included, so they aren't the material's own. Where a molecule has no bound empty level, its LUMO is a state of its box. The dipole is the whole cell's, and is positive where its positive end is on top. Numbers differ from state to state. Positions are those of the reacting atom, its ligands and their bonded neighbours, or of the atoms around a vacancy, with the vacuum along +z.", "each": [{"state": "the starting surface", "formula": "Ge₆₄O₁₂₈", "bonded_neighbours_Å": {"Ge154": "O138 1.79, O175 1.87, O170 1.87, O178 1.87, O183 1.87"}, "bonds_that_tie_it_to_the_surface_Å": {"Ge154": [1.79, 1.87, 1.87, 1.87, 1.87]}, "bader_charges_e": {"Ge154": 2.53}, "gap_eV": {"r²SCAN+rVV10": 2.3, "HSE06-D3(BJ)": 3.5}, "band_edges_from_the_vacuum_eV": {"r²SCAN+rVV10": {"highest_filled": -8.28, "lowest_empty": -5.98}, "HSE06-D3(BJ)": {"highest_filled": -9.14, "lowest_empty": -5.64}}, "dipole_e_Å": 0.0, "positions_Å": "O138 6.08 6.84 14.67; Ge154 6.08 6.84 16.47; O170 6.79 8.54 16.76; O175 4.27 7.17 16.76; O178 7.89 6.50 16.76; O183 5.37 5.14 16.76"}, {"state": "NbF₅", "formula": "NbF₅", "bonded_neighbours_Å": {"Nb1": "F4 1.84, F6 1.84, F5 1.84, F3 1.87, F2 1.87"}, "bader_charges_e": {"Nb1": 3.08, "F6": -0.6}}, {"state": "the surface with 1 Nb in place of its Ge atom, and 1 F adsorbed", "formula": "NbGe₆₃O₁₂₈F", "other_starts_relaxed_by_dft_lie_higher_by_eV": [0.21], "bonded_neighbours_Å": {"Nb192": "O184 1.68, O169 2.00, O174 2.00, O182 2.17, O177 2.17, O185 2.35"}, "bonds_that_tie_it_to_the_surface_Å": {"Nb192": [2.0, 2.0, 2.17, 2.17, 2.35]}, "ligands'_bonds_to_metal_atoms_Å": ["F: F193–Ge164 1.94, F193–Ge166 1.94"], "bader_charges_e": {"Nb192": 2.73, "F193": -0.73}, "gap_eV": {"r²SCAN+rVV10": 2.33, "HSE06-D3(BJ)": 3.53}, "band_edges_from_the_vacuum_eV": {"r²SCAN+rVV10": {"highest_filled": -8.29, "lowest_empty": -5.96}, "HSE06-D3(BJ)": {"highest_filled": -9.17, "lowest_empty": -5.63}}, "dipole_e_Å": -0.02, "positions_Å": "Ge164 6.18 3.45 16.74; Ge166 8.87 4.90 16.74; O169 7.02 8.69 16.80; O174 4.02 7.06 16.80; O177 7.95 6.53 16.83; O182 5.32 5.10 16.83; O184 6.09 6.83 19.04; O185 4.83 9.14 17.80; Nb192 5.94 7.11 17.38; F193 7.55 4.12 17.94"}, {"state": "GeF₄", "formula": "GeF₄", "bonded_neighbours_Å": {"Ge1": "F4 1.69, F2 1.69, F3 1.69, F5 1.69"}, "bader_charges_e": {"Ge1": 2.73, "F2": -0.68, "F3": -0.68, "F4": -0.68, "F5": -0.68}, "homo_lumo_gap_eV": {"r²SCAN+rVV10": 8.29, "HSE06-D3(BJ)": 9.85}, "positions_Å": "Ge1 8.39 7.81 7.84; F2 9.25 9.26 7.72; F3 8.92 6.74 6.64; F4 8.66 7.12 9.36; F5 6.74 8.11 7.63"}]}, "run_times": ["r²SCAN+rVV10 relaxation in our DFT code, with the learned potential PET-MAD choosing the steps, 3 runs (192 to 193 atoms): 78 to 127 s each on 16 vCPUs (AMD EPYC, Intel Xeon).", "r²SCAN+rVV10 single point in our DFT code, with a search for lower electronic states, 3 runs (192 to 193 atoms): 128 to 354 s each on 16 vCPUs (AMD EPYC, Intel Xeon).", "search for low forms with the learned potential PET-MAD and D3(BJ), 5 runs (192 to 195 atoms): 1,949 to 8,402 s each on 16 vCPUs (AMD EPYC, Intel Xeon).", "rev-vdW-DF2 single point in our DFT code, with a search for lower electronic states, 2 runs (192 to 193 atoms): 79 to 152 s each on 16 vCPUs (AMD EPYC, AMD EPYC 9755).", "RPBE single point in our DFT code, with a search for lower electronic states, 2 runs (192 to 193 atoms): 113 to 127 s each on 16 vCPUs (AMD EPYC 9755).", "HSE06-D3(BJ) single point in our DFT code, with a search for lower electronic states, 2 runs (192 to 193 atoms): 20 to 22 s each on one H100.", "ωB97M-V single point in our DFT code, with a search for lower electronic states, 2 runs (192 to 193 atoms): 46 to 55 s each on one H100.", "search for a molecule's low forms with the learned potential OrbMol-v2, 2 runs (5 to 6 atoms): 12 to 16 s each on 8 vCPUs (AMD EPYC).", "r²SCAN+rVV10 relaxation of a molecule in our DFT code, with the learned potential OrbMol-v2 choosing the steps, 2 runs (5 to 6 atoms): 15 to 16 s each on 16 vCPUs (AMD EPYC).", "r²SCAN+rVV10 single point of a molecule in our DFT code, with a search for lower electronic states, 2 runs (5 to 6 atoms): 28 to 39 s each on 8 vCPUs (AMD EPYC).", "rev-vdW-DF2 single point of a molecule in our DFT code, with a search for lower electronic states, 2 runs (5 to 6 atoms): 20 s each on 8 vCPUs (AMD EPYC).", "RPBE single point of a molecule in our DFT code, with a search for lower electronic states, 2 runs (5 to 6 atoms): 11 s each on 8 vCPUs (AMD EPYC).", "HSE06-D3(BJ) single point of a molecule in our DFT code, with a search for lower electronic states, 2 runs (5 to 6 atoms): 10 to 12 s each on one H200.", "ωB97M-V single point of a molecule in our DFT code, with a search for lower electronic states, 2 runs (5 to 6 atoms): 12 to 15 s each on one H200."]}